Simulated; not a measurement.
{"formula": "TiCoIrIn", "space_group": "F-43m", "property": "altermagnetism and spin splitting", "method": {"name": "r²SCAN", "program": "dft", "known_error": "Its classing of a given order agreed with a second analysis for all 137 antiferromagnets in our tests, so it is as sure as the calculated order and structure."}, "notes": ["The values leave out spin–orbit coupling.", "The remaining notes are on the crystal's structure and ground state.", "r²SCAN puts the magnetic metals Cr, Fe and Co too low in energy beside many of their compounds, so one that has been made can seem unstable, most of all where that element is among its competing phases.", "r²SCAN can give a metal moments that are too large, or that the real one lacks, and can choose the wrong order."], "structure": {"cell": {"a": 6.228}, "sites": [["Ti", "4a", 0, 0, 0], ["Co", "4c", 0.25, 0.25, 0.25], ["Ir", "4d", 0.75, 0.75, 0.75], ["In", "4b", 0.5, 0.5, 0.5]], "relaxed_in": "r²SCAN", "starting_structure": "a calculated one from the Open Quantum Materials Database"}, "values": {"is_altermagnet": false, "largest_spin_moment_within_a_sphere_μB": 1.59}, "ground_state": {"method": "r²SCAN", "program": "dft", "energy_above_hull_meV_per_atom": 3, "magnetic_order": "antiferromagnetic"}, "notes_on_the_results": {"notes": ["In the calculated order, spins are opposed in 2/3 of the Co–Co pairs at 4.40 Å and in none at 6.23 Å. The real crystal's pattern can be another.", "It isn't an altermagnet, since a translation takes one spin's atoms to the other's, which makes the two spins' bands the same at every k-point. None of the orders that were searched is one."]}}